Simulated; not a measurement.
{"formula": "CeIn3S6", "space_group": "P2_1/m", "property": "magnetic ordering temperature, exchange couplings and magnons", "method": {"name": "r²SCAN fit to collinear orders' energies, with a classical Monte Carlo", "program": "The DFT code and UppASD 6.0.2", "known_error": "Our tests had too few crystals with such spins to give its error."}, "notes": ["These values belong to the calculated collinear order, which may well not be the real one, and another order would have others.", "The couplings are from the energies of collinear orders, with the relaxed crystal held. 12 runs were made, in cells of up to 40 atoms. The k-meshes have 20 to 48 points.", "The Curie–Weiss temperature is much rougher than an ordering temperature, and can have the wrong sign where couplings compete.", "With the same couplings, quantum spins S would have mean-field and Curie–Weiss temperatures (S + 1)/S times as large as these classical ones.", "The remaining notes are on the crystal's structure and ground state.", "r²SCAN leaves the 4f electron of trivalent Ce at the Fermi level, which can make an insulator a metal. A partly filled 4f shell has several states in r²SCAN, and a calculation can end in one that is up to 0.1 eV per atom above the lowest.", "Beside the open 4f shell of trivalent Ce, Eu or Yb, the gap in r²SCAN usually opens at the 4f levels, and was 4 to 8 times too narrow in our tests on five oxides.", "r²SCAN can choose the wrong magnetic order, or give one to a crystal that really has none."], "caution": "Some of these results are doubtful; see the notes after them.", "values": {"curie_temperature_K": null}, "structure": {"cell": {"a": 10.995, "b": 3.906, "c": 11.335, "beta": 112.83}, "sites": [["Ce", "2e", 0.2075, 0.25, 0.0571], ["In", "2e", 0.3336, 0.25, 0.4458], ["In", "2e", 0.6, 0.25, 0.1701], ["In", "2e", 0.9818, 0.25, 0.7029], ["S", "2e", 0.1034, 0.25, 0.4512], ["S", "2e", 0.2391, 0.25, 0.7931], ["S", "2e", 0.5593, 0.25, 0.394], ["S", "2e", 0.5822, 0.25, 0.9253], ["S", "2e", 0.7569, 0.25, 0.7342], ["S", "2e", 0.9629, 0.25, 0.1058]], "relaxed_in": "r²SCAN", "starting_structure": "a calculated one from the Open Quantum Materials Database"}, "ground_state": {"method": "r²SCAN", "program": "dft", "energy_above_hull_meV_per_atom": 28, "magnetic_order": "ferromagnetic", "kind_of_order_is_decided_in_this_method": false}, "notes_on_the_results": {"notes": ["Those differ slightly, which adds to the error of any difference between the runs, and can by itself fail a check.", "The fit is too poor for any of the figures below to be given as a value. Such a misfit comes from couplings of more than two spins, from orbitals that are filled differently in different orders, or from longer couplings than could be fitted.", "They are fitted to E = −Σ J e·e over pairs of unit vectors, so a positive J favours parallel spins. There are 4 couplings, out to 9.8 Å, which take in those of longer bonds. Of the couplings, 1 is too small to tell from none, and taken as none. The fit has no separate term for 2 bonds within that reach, the shortest at 7.23 Å, so their couplings are either missing or taken in by others. The model lacks a coupling between spins two steps apart along a row of neighbours, at 7.8 Å, which no order in a merely doubled cell can show. The fit misses the energies by 26 meV per spin, where those energies span 150 meV per spin. The spins are Ce 1.0 μB, by the orders' net moments. Spin–orbit coupling is left out, and the functional describes the f moments of Ce badly, so what follows may be far from the truth.", "The chief couplings in meV, each with the first atom's number of such neighbours: Ce–Ce −55.0 (2 at 3.91 Å), +18.6 (2 at 4.66 Å), −28.5 (2 at 9.79 Å).", "All of one atom's couplings add up to: Ce −130 meV.", "Cooled in UppASD, the model ends in a spiral or canted state, 120 meV per spin below this order. In that state the Ce–Ce pairs at 3.91 Å that are parallel in this order have a mean cosine of −0.90, and the Ce–Ce pairs at 9.79 Å that are parallel in this order have a mean cosine of −0.22.", "In a classical Monte Carlo (UppASD) the cooled state orders at 94 K, against 463 K in mean field. That state isn't the collinear order that was calculated. In two directions or three the order has next to no stiffness against a slow twist, since its couplings are weak there, or cancel. The Monte Carlo's figure then rests on what little holds the order together, and on the shape of the sample that was simulated, so it isn't given as a value. Whether and where the real crystal orders would also depend on quantum fluctuations and on the anisotropy, which is left out. The Curie–Weiss temperature is −502 K for these classical spins.", "The remaining notes are on the crystal's structure and ground state.", "The magnetic order is undecided, since the lowest states are too close to rank with confidence."]}, "run_times": {"this_property": ["r²SCAN single point, 11 runs (spin-polarised): from 22 s (20 atoms, 48 k-points) to 4.5 min (40 atoms, 20 k-points) on 16 vCPUs (AMD EPYC), summing to 14 min.", "r²SCAN single point (40 atoms, 24 k-points, spin-polarised): 21 s on 16 vCPUs (AMD EPYC).", "UppASD, classical Heisenberg Monte Carlo temperature scan with the model's ground state (4 spins and 12 couplings per cell, supercells of some thousands of spins): 75 s on 16 vCPUs (AMD EPYC).", "Together these used 4.3 vCPU-hours."]}}